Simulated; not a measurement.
{"formula": "PdAl4Ge", "space_group": "I4_1/amd", "property": "electric field gradients and quadrupole couplings", "method": {"name": "r²SCAN", "program": "our DFT code", "known_error": "In our tests on 74 crystals, 83 quadrupole couplings of various elements lay typically 10% from the measured ones, and within 25% four times in five, though small ones can be far off."}, "notes": ["The gradients are for atoms at rest. Vzz is the tensor's principal value of largest size. A coupling is the size of eQVzz/h, for the isotope's tabulated quadrupole moment Q (Stone, IAEA, INDC(NDS)-0833, 2021).", "The gradient at Pd is what is left of large parts that cancel. In our repeats of gradients over 0.3 × 10²¹ V/m² that passed our other checks, our DFT code's and VASP's sizes differed by over a quarter at 3 of 36 sites of Pd and 12 of 55 of Pt."], "caution": "Some of these results are doubtful; see the notes after them.", "structure": {"origin_choice": 2, "cell": {"a": 6.009, "c": 11.843}, "sites": [["Pd", "4a", 0, 0.75, 0.125], ["Al", "16f", 0.2332, 0, 0], ["Ge", "4b", 0, 0.25, 0.375]], "relaxed_in": "r²SCAN", "starting_structure": "a guess, made by putting other elements into another crystal's structure, and relaxing or resizing it with learned potentials"}, "values": {"sites": {"Pd": {"Vzz_1e21_V_per_m2": 0.27, "asymmetry": 0.0, "isotope": "105Pd", "quadrupole_coupling_size_MHz": 4.35, "highest_NQR_line_MHz": 1.3}, "Al": {"Vzz_1e21_V_per_m2": -2.9, "asymmetry": 0.62, "Vzz_axis": "at 34° to its shortest bond (to Pd)", "isotope": "27Al", "quadrupole_coupling_size_MHz": 10.3, "highest_NQR_line_MHz": 2.89}, "Ge": {"Vzz_1e21_V_per_m2": 0.0}}}, "ground_state": {"method": "r²SCAN", "program": "our DFT code", "energy_above_hull_meV_per_atom": 3, "magnetic_order": "none"}, "notes_on_the_results": {"notes": ["By Löwdin's projections, Al's p orbital along the axis of Vzz holds 0.80 electrons, and the two across it 0.59 each on average. These counts move charge from anions to cations, so they compare only between sites with like neighbours, and to about 0.03 electron. In our tests such counts followed large changes of a gradient, but not always those of about 10%.", "At Ge, Vzz is under 0.005 in size, and is counted as zero.", "At Pd, a coarser mesh of k-points may change the gradient by up to a quarter, or by 0.04 × 10²¹ V/m² where it is small."]}, "run_times": {"this_property": ["Our DFT code, r²SCAN single point with electric field gradients (12 atoms, 864 k-points): 7 s on 16 vCPUs (AMD EPYC).", "Our DFT code, r²SCAN single point with electric field gradients (12 atoms, 432 k-points): 15 s on 4 vCPUs (AMD EPYC).", "Our DFT code, r²SCAN single point (12 atoms, 432 k-points): 20 s on 4 vCPUs (AMD EPYC).", "Together these used 4.2 vCPU-minutes."]}}